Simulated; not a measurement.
{"formula": "TlAgSe2", "space_group": "P6_3/mcm", "property": "relaxed structure and ground state", "method": {"name": "PBE", "program": "VASP 6.6.1", "in_general": "The crystal is relaxed with density functional theory in VASP, a plane-wave PAW code, using PBE, a GGA functional, with spin. DFT starts from a learned potential's guess (PET-MAD or PET-OMat) where that lies near the starting structure, and from the starting structure too where the guess goes far. A few collinear magnetic orders are tried wherever a moment survives, and the relaxation keeps the starting symmetry unless such an order lowers it. All this is at 0 K, for perfectly ordered crystals, without zero-point energy, spin–orbit coupling, a Hubbard U or long-range dispersion forces. VASP gives the energies, forces and stresses, and our own optimiser moves the atoms and the cell, with the stress corrected for the finite cutoff."}, "caution": "Some of these results are doubtful; see the notes after them.", "structure": {"cell": {"a": 10.475, "c": 7.424}, "sites": [["Tl", "2a", 0, 0, 0.25], ["Tl", "4c", "1/3", "2/3", 0.25], ["Ag", "6g", 0.2883, 0, 0.25], ["Se", "12i", 0.2012, 0.4024, 0]], "relaxed_in": "PBE", "starting_structure": "a measured one from the Crystallography Open Database", "before_relaxation": {"space_group": "P-31m", "cell": {"a": 9.7, "c": 8.25}, "sites": [["Tl", "2e", 0, 0, 0.242], ["Tl", "4h", "1/3", "2/3", 0.242], ["Ag", "6k", 0.35, 0, 0.242], ["Se", "6i", 0.142, 0.858, 0], ["Se", "6j", 0.142, 0.858, 0.5]]}}, "values": {"volume_Å3_per_atom": 29.39, "density_g_per_cm3": 6.64, "formation_energy_eV_per_atom": 0.068, "band_gap_eV": 0.0, "magnetic_order": "none"}, "measured": ["The calculation began from the structure of COD 1509541 (Kristallografiya 10 199 1965)."], "notes_on_the_results": {"notes": ["Relaxed TlAgSe₂: space group P6_3/mcm, 24 atoms in the primitive cell, 29.39 Å³ per atom, 6.64 g/cm³", "The crystal began in space group P-31m with 24 atoms in the primitive cell, and ended within 0.03 Å of this higher symmetry.", "Neighbours: Tl1 has 3 Ag at 3.02 Å and 2 Tl at 3.71 Å. Tl2 has 6 Se at 3.03 Å [TlSe₆ trigonal prism]. Ag has 4 Se at 2.61 Å and 1 Tl at 3.02 Å [AgSe₄ square]. Se has 2 Ag at 2.61 Å (133° apart) and 2 Tl at 3.03 Å.", "DFT ends in this structure both from the starting structure and from a learned potential's guess.", "Formation energy: 0.068 eV per atom, from hcp Tl (space group P6_3/mmc), fcc Ag (space group Fm-3m) and trigonal Se (space group P3_121).", "Magnetism: no moments. No lower state came from starting with parallel spins.", "Band gap (PBE): none, so it is a metal. The density of states at the Fermi level, averaged over about 0.1 eV, is 0.70 per eV per atom."], "on_the_method": {"caveats": ["This structure dates from 1965 and is probably wrong: it has flat rings of six Se, and most of its Tl has no bond to Se."]}}, "run_times": {"this_calculation": ["The learned potential PET-MAD, first guess at the structure, which DFT may not use (24 atoms): 13 s on 4 vCPUs (AMD EPYC).", "VASP, PBE single point, 4 runs (24 atoms, light settings): from 2.0 min (12 k-points, spin-polarised) to 3.1 min (45 k-points, spin-polarised) on 32 vCPUs, summing to 10 min.", "The learned potential PET-OMat, finite-difference Hessian to precondition DFT's relaxation, 4 runs (24 atoms): 9 to 11 s each on 4 vCPUs (AMD EPYC), summing to 40 s.", "VASP, PBE relaxation, 4 runs (24 atoms): from 2.5 min (12 k-points, 3 steps) to 21 min (12 k-points, 23 steps) on 32 vCPUs, summing to 51 min.", "VASP, PBE single point with band energies (24 atoms, 81 k-points, bands at 44 k-points): 6.8 min on 32 vCPUs (AMD EPYC).", "Together these used 36 vCPU-hours."]}}